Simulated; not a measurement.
{"formula": "La2Co4Ge3Sb", "space_group": "P4mm", "property": "altermagnetism and spin splitting", "method": {"name": "r²SCAN", "program": "dft", "known_error": "Its classing of a given order agreed with a second analysis for all 137 antiferromagnets in our tests, so it is as sure as the calculated order and structure."}, "notes": ["The values leave out spin–orbit coupling.", "The remaining notes are on the crystal's structure and ground state.", "r²SCAN puts the magnetic metals Cr, Fe and Co too low in energy beside many of their compounds, so one that has been made can seem unstable, most of all where that element is among its competing phases.", "r²SCAN can give a metal moments that are too large, or that the real one lacks, and can choose the wrong order."], "caution": "The crystal's structure or ground state is in some doubt; see the notes after the results.", "values": {"is_altermagnet": false, "largest_spin_moment_within_a_sphere_μB": 1.2, "best_other_order_less_best_altermagnet_meV_per_magnetic_atom": -82}, "structure": {"cell": {"a": 4.194, "c": 10.334}, "sites": [["La", "1a", 0, 0, 0], ["La", "1b", 0.5, 0.5, 0.4836], ["Co", "2c", 0.5, 0, 0.2395], ["Co", "2c", 0.5, 0, 0.7208], ["Ge", "1a", 0, 0, 0.3487], ["Ge", "1a", 0, 0, 0.6141], ["Ge", "1b", 0.5, 0.5, 0.1358], ["Sb", "1b", 0.5, 0.5, 0.853]], "relaxed_in": "r²SCAN", "starting_structure": "a calculated one, made by putting other elements into a structure from the Materials Project or the Crystallography Open Database and relaxing it with the learned potential PET-OMat"}, "ground_state": {"method": "r²SCAN", "program": "dft", "energy_above_hull_meV_per_atom": 74, "magnetic_order": "antiferromagnetic"}, "notes_on_the_results": {"notes": ["In the calculated order, spins are opposed in half of the Co1–Co1 pairs at 2.97 Å and in half of the Co2–Co2 pairs at 2.97 Å. An element's sites are numbered as they come in the structure. The real crystal's pattern can be another.", "It isn't an altermagnet, since a translation takes one spin's atoms to the other's, which makes the two spins' bands the same at every k-point. Of the orders that were searched, the best altermagnet lies 82 meV per Co higher. That compares the best order of each sort on the structure and k-points of the search's rougher runs, and so leaves out what each gains by relaxing.", "The remaining notes are on the crystal's structure and ground state.", "In its magnetic order, a distortion strains the crystal by up to 1.3%, which is averaged out in the structure that is given."]}}